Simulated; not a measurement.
{"formula": "Ti5CuSb3", "space_group": "P6_3/mcm", "property": "phonon spectrum", "method": {"name": "harmonic phonons by finite displacements in r²SCAN", "program": "The DFT code for the forces and phonopy 4.13 for the interpolation, with our own scripts for the force constants and sums", "known_error": "In our tests on crystals that r²SCAN makes metals without moments, the entropy at 298 K was typically 2% from the measured one and at worst 13% too low (13 crystals), the highest optical frequency at Γ, without any longitudinal shift, typically 4% and at worst 14% (14), and the zone's boundary wasn't tested."}, "notes": ["The force constants are from frozen waves at 4 distinct wavevectors, on a superlattice that is at least 10 Å across.", "The electrons are smeared by 0.15 eV, which weakens any anomaly that comes from the Fermi surface.", "The sums over the modes are given whether or not the crystal survives to each temperature, and leave out anharmonicity, thermal expansion and the electrons' part.", "The k-points can move a metal's low modes far: in our tests a denser mesh raised one by half in one metal, and made a large imaginary one real in another.", "An instability that the Fermi surface causes between the calculated wavevectors could be missed, as could a weak one to a uniform strain.", "The Debye temperature is that of a Debye spectrum with the same mean frequency, and can lie far from the usual one, which rests on the sound waves.", "The dispersion's lines are in the reciprocal axes of the conventional cell, and run from Γ up to the wave that doubles the primitive cell. A point with * is interpolated, which is least sure for the lowest branches, and can make a real mode imaginary.", "The values leave out spin–orbit coupling."], "values": {"has_imaginary_modes": false, "highest_frequency_cm-1": 306, "optical_frequencies_at_gamma_cm-1": [76, 76, 77, 101, 110, 110, 110, 110, 113, 113, 128, 128, 135, 142, 142, 142, 144, 144, 144, 152, 152, 176, 185, 210, 221, 221, 223, 225, 225, 225, 225, 228, 228, 233, 233, 238, 238, 238, 244, 244, 247, 247, 251, 252, 252, 256, 256, 257, 258, 302, 306], "frequencies_at_zone_boundary_cm-1": {"M": [60, 64, 65, 69, 83, 91, 94, 94, 102, 104, 106, 106, 116, 116, 128, 129, 135, 135, 141, 147, 152, 154, 157, 161, 178, 181, 212, 215, 215, 218, 220, 221, 222, 224, 224, 226, 228, 232, 234, 235, 237, 240, 247, 247, 248, 250, 251, 255, 259, 259, 261, 265, 305, 305], "L": [76, 76, 82, 82, 103, 103, 106, 106, 110, 110, 118, 118, 127, 127, 129, 129, 142, 142, 144, 144, 148, 148, 157, 157, 201, 201, 206, 206, 208, 208, 218, 218, 224, 224, 225, 225, 234, 234, 238, 238, 239, 239, 246, 246, 252, 252, 253, 253, 260, 260, 261, 261, 262, 262], "A": [84, 84, 84, 84, 90, 90, 114, 114, 117, 117, 121, 121, 121, 121, 133, 133, 133, 133, 140, 140, 140, 140, 143, 143, 199, 199, 207, 207, 207, 207, 229, 229, 229, 229, 238, 238, 239, 239, 239, 239, 243, 243, 243, 243, 250, 250, 250, 250, 251, 251, 257, 257, 260, 260]}, "dispersion_cm-1": {"(ζ, 0, 0)": {"ζ = 0": [0, 0, 0, 76, 76, 77, 101, 110, 110, 110, 110, 113, 113, 128, 128, 135, 142, 142, 142, 144, 144, 144, 152, 152, 176, 185, 210, 221, 221, 223, 225, 225, 225, 225, 228, 228, 233, 233, 238, 238, 238, 244, 244, 247, 247, 251, 252, 252, 256, 256, 257, 258, 302, 306], "ζ = 1/4*": [35, 37, 67, 73, 74, 79, 95, 98, 104, 109, 112, 116, 117, 117, 127, 132, 134, 140, 142, 142, 147, 154, 156, 162, 177, 183, 210, 215, 218, 218, 221, 221, 225, 227, 227, 231, 231, 233, 233, 238, 239, 240, 244, 247, 249, 249, 253, 254, 258, 259, 259, 260, 303, 306], "ζ = 1/2": [60, 64, 65, 69, 83, 91, 94, 94, 102, 104, 106, 106, 116, 116, 128, 129, 135, 135, 141, 147, 152, 154, 157, 161, 178, 181, 212, 215, 215, 218, 220, 221, 222, 224, 224, 226, 228, 232, 234, 235, 237, 240, 247, 247, 248, 250, 251, 255, 259, 259, 261, 265, 305, 305]}, "(ζ, ζ, 0)": {"ζ = 0": [0, 0, 0, 76, 76, 77, 101, 110, 110, 110, 110, 113, 113, 128, 128, 135, 142, 142, 142, 144, 144, 144, 152, 152, 176, 185, 210, 221, 221, 223, 225, 225, 225, 225, 228, 228, 233, 233, 238, 238, 238, 244, 244, 247, 247, 251, 252, 252, 256, 256, 257, 258, 302, 306], "ζ = 1/3*": [65, 65, 66, 78, 83, 83, 92, 92, 94, 100, 108, 108, 125, 125, 126, 136, 136, 137, 143, 144, 144, 150, 157, 157, 179, 179, 214, 214, 214, 218, 219, 220, 220, 224, 226, 227, 227, 233, 233, 239, 240, 240, 242, 242, 243, 249, 253, 257, 257, 262, 262, 266, 305, 305], "ζ = 1/2": [60, 64, 65, 69, 83, 91, 94, 94, 102, 104, 106, 106, 116, 116, 128, 129, 135, 135, 141, 147, 152, 154, 157, 161, 178, 181, 212, 215, 215, 218, 220, 221, 222, 224, 224, 226, 228, 232, 234, 235, 237, 240, 247, 247, 248, 250, 251, 255, 259, 259, 261, 265, 305, 305]}, "(0, 0, ζ)": {"ζ = 0": [0, 0, 0, 76, 76, 77, 101, 110, 110, 110, 110, 113, 113, 128, 128, 135, 142, 142, 142, 144, 144, 144, 152, 152, 176, 185, 210, 221, 221, 223, 225, 225, 225, 225, 228, 228, 233, 233, 238, 238, 238, 244, 244, 247, 247, 251, 252, 252, 256, 256, 257, 258, 302, 306], "ζ = 1/4*": [47, 47, 78, 88, 99, 99, 106, 106, 106, 106, 107, 115, 118, 127, 129, 129, 133, 138, 138, 143, 143, 147, 147, 149, 202, 202, 208, 214, 214, 215, 216, 216, 226, 226, 233, 233, 233, 233, 240, 240, 240, 242, 242, 246, 246, 250, 250, 251, 254, 254, 255, 256, 290, 292], "ζ = 1/2": [84, 84, 84, 84, 90, 90, 114, 114, 117, 117, 121, 121, 121, 121, 133, 133, 133, 133, 140, 140, 140, 140, 143, 143, 199, 199, 207, 207, 207, 207, 229, 229, 229, 229, 238, 238, 239, 239, 239, 239, 243, 243, 243, 243, 250, 250, 250, 250, 251, 251, 257, 257, 260, 260]}}, "density_of_states": {"bin_width_cm-1": 20, "percent_of_modes": [0, 0, 1, 5, 7, 10, 10, 11, 0, 2, 12, 18, 17, 4, 1, 1]}, "mean_frequency_cm-1": 183, "mean_frequency_by_element_cm-1": {"Ti": 216, "Cu": 137, "Sb": 144}, "debye_temperature_of_the_mean_frequency_K": 351, "widest_gap_cm-1": 14, "branch_groups": [{"branches": 24, "range_cm-1": [0, 162], "kinetic_energy_percent": {"Sb": 59, "Cu": 21, "Ti": 19}}, {"branches": 30, "range_cm-1": [176, 306], "kinetic_energy_percent": {"Ti": 84, "Sb": 13}}], "zero_point_energy_meV_per_atom": 34.0, "vibrational_free_energy_meV_per_atom": {"50 K": 34, "100 K": 31, "200 K": 14, "298 K": -13, "600 K": -139, "1000 K": -364}, "vibrational_entropy_J_per_K_mol_atoms": {"50 K": 2.3, "100 K": 9.2, "200 K": 21.9, "298 K": 30.9, "600 K": 47.7, "1000 K": 60.3}, "isochoric_heat_capacity_J_per_K_mol_atoms": {"50 K": 5.7, "100 K": 14.5, "200 K": 21.4, "298 K": 23.2, "600 K": 24.5, "1000 K": 24.8}, "isochoric_specific_heat_at_298_K_J_per_g_K": 0.313, "mean_on_site_force_constant_N_per_m": {"Ti": 139, "Cu": 79, "Sb": 171}, "rms_displacement_along_one_axis_at_298_K_Å": {"Ti": 0.074, "Cu": 0.092, "Sb": 0.069}, "rms_displacement_along_one_axis_at_0_K_Å": {"Ti": 0.043, "Cu": 0.046, "Sb": 0.034}, "rms_displacement_by_axis_at_298_K_Å": {"Ti": {"c": 0.074, "perpendicular to c": 0.074}, "Cu": {"c": 0.1, "perpendicular to c": 0.087}, "Sb": {"c": 0.071, "perpendicular to c": 0.068}}}, "structure": {"cell": {"a": 8.145, "c": 5.476}, "sites": [["Ti", "4d", "1/3", "2/3", 0], ["Ti", "6g", 0.2671, 0, 0.25], ["Cu", "2b", 0, 0, 0], ["Sb", "6g", 0.617, 0, 0.25]], "relaxed_in": "r²SCAN", "starting_structure": "a calculated one from the Materials Project"}, "ground_state": {"method": "r²SCAN", "program": "dft", "energy_above_hull_meV_per_atom": 0, "magnetic_order": "none"}, "notes_on_the_results": {"notes": ["The zone's boundary is listed only where a wave doubles the cell. The softest mode there has 60% of its kinetic energy on Sb, 29% on Ti and 11% on Cu, and moves the atoms mostly along c."]}, "run_times": {"this_property": ["r²SCAN single point (18 atoms, 360 k-points): 46 s on 4 vCPUs (AMD EPYC).", "r²SCAN single point, 29 runs: from 1.8 min to 4.3 min (both of those: 18 atoms, 360 k-points) on 16 vCPUs, summing to 82 min.", "phonopy, phonon spectrum and thermal properties from given force constants (18 atoms): 2 s on 4 vCPUs (AMD EPYC).", "phonopy, phonon density of states from given force constants (18 atoms): 1 s on 4 vCPUs (AMD EPYC).", "phonopy, phonon dispersion from given force constants (18 atoms): 1 s on 4 vCPUs (AMD EPYC).", "Together these used 22 vCPU-hours."]}}